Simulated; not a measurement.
{"material": "amorphous Ca₀.₈Al₀.₂O₁.₁ on SiGe", "family": "amorphous insulators on silicon, germanium and other cubic channels", "design": {"channel": "SiGe", "host": "Ca", "guest": "Al", "share": 0.2, "nitrogen": 0}, "what": "one cell of amorphous Ca₀.₈Al₀.₂O₁.₁", "formula": "Al10Ca40O55", "method": "Quenched from the melt with the learned potential PET-MAD, which also gave the vibrations, and relaxed with its cell in r²SCAN (our DFT code). The gap with vibrations is from one snapshot, so its difference from the gap at rest is noisy. A gap is at Γ. It passes over one filled level for every 20 anions, and up to as many empty ones that are spread over fewer than ten atoms. Our DFT code is version 0.2.0, and VASP is version 6.6.1, in our patched build r10. PET-MAD gives forces in two ways, as the gradient of its energy and by a quicker direct prediction, which needn't agree with it. This cell was quenched with the gradient, and the glasses in the method's own check against measurements with the direct forces. The optical permittivity is from r²SCAN in VASP.", "check_against_measurements": {"summary": "This method failed its check, against internal photoemission from one group on 12 channels and photoemission from seven groups on silicon. Between channels, a change in the insulator's conduction edge over the channel's valence edge was 0.68 eV off (root mean square), where 0.5 was allowed and predicting no change gives 0.70. A change of insulator was 0.69 eV off for electrons, against 0.64, and 0.87 for holes, against 0.92. Without silica, both were about twice as far off as predicting no change. Against internal photoemission, the conduction edges of insulators other than silica lay 0.5 eV too low on silicon, on average, and 0.5 eV too high on germanium. Barriers for holes were 0.7 eV too high on average, and Al₂O₃'s and HfO₂'s on silicon 0.9 to 2.3 eV too high. Nine of the alloy channels weren't compared, SiGe among them. The channel's gap, which the barrier for electrons subtracts, is unchecked, as are the density, the permittivity and the bonds.", "properties": {}}, "caveats": ["By our own rule, a cell is partly crystallised if its cations' strongest Bragg peak is over half a perfect crystal's. Glassy ones have 0.15 to 0.4 of it, and some lie between.", "The hybrid's gaps of these glasses can miss those of real films by about 2 eV either way. Silica's is 9.9 eV against a measured 8.9 (Afanas'ev and Stesmans, 2000)."], "quench_ps": 13.8, "partly_crystallised": false, "density_g_cm3": 2.792, "optical_permittivity_zz": 3.037, "gap_ev": {"r2scan": 3.28, "hse06": 4.228, "dielectric_dependent_pbe0": 5.642, "dielectric_dependent_pbe0_with_vibrations": 5.512}, "cations": {"Al": {"anions_around": 4.0, "median_bond_angstrom": 1.76}, "Ca": {"anions_around": 5.225, "median_bond_angstrom": 2.345}}, "largest_force_left_ev_angstrom": 0.026, "structure_from_learned_potential": {"lattice_angstrom": [[11.847, 0.0, 0.0], [0.0, 11.847, 0.0], [0.0, 0.0, 11.847]], "sites_fractional": [["Ca", 0.6929, 0.6122, 0.4964], ["O", 0.1702, 0.0832, 0.8325], ["Ca", 0.8114, 0.83, 0.5881], ["Ca", 0.4385, 0.4192, 0.396], ["Al", 0.0768, 0.4793, 0.9891], ["Ca", 0.4698, 0.6008, 0.6864], ["O", 0.4377, 0.8322, 0.2586], ["Ca", 0.809, 0.5937, 0.7906], ["Ca", 0.4672, 0.1155, 0.585], ["Ca", 0.5979, 0.5257, 0.2242], ["Ca", 0.2302, 0.3878, 0.5901], ["Ca", 0.1105, 0.9434, 0.4177], ["O", 0.7927, 0.9991, 0.4717], ["O", 0.736, 0.9328, 0.7245], ["O", 0.4171, 0.0809, 0.2042], ["O", 0.7057, 0.792, 0.4357], ["O", 0.2793, 0.0302, 0.4861], ["Ca", 0.9945, 0.6416, 0.4336], ["O", 0.255, 0.3093, 0.2], ["O", 0.0762, 0.3303, 0.9934], ["Ca", 0.3211, 0.6555, 0.9408], ["Ca", 0.9245, 0.3319, 0.1268], ["O", 0.0812, 0.0816, 0.5955], ["Al", 0.9033, 0.1097, 0.9387], ["Al", 0.6667, 0.938, 0.4162], ["Ca", 0.8486, 0.8474, 0.3124], ["Ca", 0.0826, 0.5735, 0.7566], ["O", 0.8592, 0.5262, 0.484], ["O", 0.9386, 0.6998, 0.2582], ["O", 0.1786, 0.2575, 0.455], ["O", 0.813, 0.2605, 0.513], ["O", 0.5477, 0.6841, 0.1272], ["Ca", 0.2769, 0.6436, 0.4765], ["O", 0.9284, 0.7141, 0.716], ["Al", 0.4173, 0.6951, 0.2047], ["O", 0.5863, 0.1124, 0.0425], ["Ca", 0.2889, 0.1679, 0.3188], ["Ca", 0.5989, 0.6859, 0.9465], ["Al", 0.4162, 0.9139, 0.8883], ["Ca", 0.6734, 0.3063, 0.0677], ["O", 0.5488, 0.9656, 0.4981], ["O", 0.0445, 0.907, 0.7562], ["Al", 0.2075, 0.1474, 0.5511], ["Al", 0.0439, 0.9973, 0.1533], ["O", 0.4387, 0.991, 0.7605], ["Ca", 0.3933, 0.8797, 0.4288], ["O", 0.0596, 0.4018, 0.6847], ["O", 0.6215, 0.1755, 0.6894], ["Ca", 0.9753, 0.3222, 0.832], ["O", 0.1001, 0.8696, 0.1015], ["O", 0.052, 0.5219, 0.1287], ["O", 0.1851, 0.54, 0.9125], ["O", 0.1352, 0.5162, 0.4488], ["Ca", 0.1824, 0.1948, 0.0599], ["Ca", 0.9755, 0.3736, 0.5165], ["Ca", 0.3366, 0.1556, 0.8188], ["O", 0.3035, 0.8234, 0.8564], ["O", 0.7699, 0.4606, 0.1509], ["Ca", 0.7925, 0.3987, 0.3417], ["Ca", 0.1548, 0.9212, 0.9284], ["Ca", 0.8748, 0.6085, 0.0945], ["O", 0.3685, 0.2279, 0.993], ["O", 0.4083, 0.7663, 0.5879], ["O", 0.838, 0.2356, 0.981], ["Ca", 0.2813, 0.8681, 0.6763], ["Ca", 0.5676, 0.853, 0.6612], ["O", 0.7862, 0.6959, 0.9426], ["Ca", 0.7674, 0.0629, 0.1344], ["Ca", 0.6371, 0.3136, 0.5509], ["O", 0.4942, 0.2382, 0.4413], ["O", 0.3788, 0.497, 0.5599], ["Ca", 0.5592, 0.8913, 0.1344], ["O", 0.5272, 0.3558, 0.1782], ["Al", 0.0362, 0.7949, 0.6541], ["Al", 0.4377, 0.1152, 0.0619], ["O", 0.4081, 0.5774, 0.293], ["Ca", 0.6389, 0.0461, 0.8543], ["O", 0.1598, 0.0556, 0.2273], ["Ca", 0.8499, 0.8508, 0.8563], ["O", 0.2104, 0.799, 0.3585], ["O", 0.6746, 0.962, 0.2679], ["O", 0.7519, 0.2218, 0.2318], ["Ca", 0.8755, 0.1508, 0.3666], ["O", 0.2998, 0.7142, 0.1168], ["O", 0.9641, 0.3205, 0.3137], ["Ca", 0.123, 0.7019, 0.196], ["O", 0.6229, 0.4621, 0.4108], ["O", 0.3592, 0.9985, 0.9983], ["O", 0.9376, 0.1262, 0.7919], ["O", 0.5491, 0.8689, 0.9294], ["Ca", 0.1289, 0.4039, 0.2965], ["O", 0.9282, 0.002, 0.2431], ["O", 0.1613, 0.7196, 0.6451], ["Al", 0.0598, 0.0572, 0.7387], ["O", 0.0196, 0.078, 0.0288], ["O", 0.9875, 0.827, 0.5163], ["Ca", 0.3717, 0.3926, 0.0879], ["O", 0.6573, 0.6673, 0.6768], ["O", 0.8061, 0.0007, 0.958], ["O", 0.4714, 0.5742, 0.8715], ["Ca", 0.7891, 0.1057, 0.634], ["O", 0.3009, 0.2101, 0.6472], ["Ca", 0.2851, 0.9117, 0.1785], ["Ca", 0.5666, 0.1835, 0.2787], ["O", 0.9532, 0.506, 0.9007]]}, "structure_after_r2scan": {"lattice_angstrom": [[12.098, 0.204, -0.421], [0.204, 11.871, 0.205], [-0.421, 0.205, 11.422]], "sites_fractional": [["Ca", 0.6956, 0.6121, 0.4957], ["O", 0.165, 0.059, 0.8694], ["Ca", 0.8266, 0.8441, 0.5975], ["Ca", 0.4273, 0.4246, 0.3754], ["Al", 0.0859, 0.4843, 0.0006], ["Ca", 0.4799, 0.5902, 0.674], ["O", 0.4377, 0.8151, 0.2568], ["Ca", 0.827, 0.6014, 0.7906], ["Ca", 0.4676, 0.1148, 0.5881], ["Ca", 0.5809, 0.5241, 0.1993], ["Ca", 0.235, 0.383, 0.5864], ["Ca", 0.112, 0.9513, 0.4114], ["O", 0.7875, 0.0061, 0.4732], ["O", 0.7399, 0.9315, 0.7306], ["O", 0.4184, 0.0787, 0.2158], ["O", 0.7157, 0.7934, 0.4494], ["O", 0.283, 0.0276, 0.4949], ["Ca", 0.9829, 0.6367, 0.4483], ["O", 0.2585, 0.3171, 0.2159], ["O", 0.0693, 0.3378, 0.0134], ["Ca", 0.3455, 0.6426, 0.9379], ["Ca", 0.9131, 0.313, 0.1219], ["O", 0.0977, 0.0674, 0.6151], ["Al", 0.8866, 0.1299, 0.9364], ["Al", 0.6675, 0.9365, 0.4166], ["Ca", 0.8592, 0.8542, 0.3297], ["Ca", 0.099, 0.5632, 0.7566], ["O", 0.8542, 0.5182, 0.4817], ["O", 0.9385, 0.7062, 0.2643], ["O", 0.1673, 0.2509, 0.4578], ["O", 0.8057, 0.2635, 0.5138], ["O", 0.5136, 0.6856, 0.0906], ["Ca", 0.2629, 0.6516, 0.4867], ["O", 0.9448, 0.6994, 0.6947], ["Al", 0.3968, 0.697, 0.1795], ["O", 0.5816, 0.1167, 0.0451], ["Ca", 0.2988, 0.1706, 0.3324], ["Ca", 0.6131, 0.676, 0.9299], ["Al", 0.4317, 0.9057, 0.884], ["Ca", 0.6616, 0.3109, 0.0502], ["O", 0.5524, 0.9652, 0.4949], ["O", 0.0348, 0.8958, 0.7672], ["Al", 0.2076, 0.1413, 0.5602], ["Al", 0.0364, 0.0132, 0.1573], ["O", 0.4379, 0.9938, 0.7562], ["Ca", 0.4, 0.8803, 0.4248], ["O", 0.0753, 0.3933, 0.6882], ["O", 0.622, 0.1765, 0.688], ["Ca", 0.9804, 0.3282, 0.8338], ["O", 0.0737, 0.8882, 0.0905], ["O", 0.0596, 0.5402, 0.1352], ["O", 0.2068, 0.5232, 0.935], ["O", 0.1299, 0.5198, 0.4524], ["Ca", 0.1773, 0.1951, 0.0705], ["Ca", 0.9751, 0.3663, 0.518], ["Ca", 0.321, 0.1372, 0.8304], ["O", 0.3271, 0.8138, 0.8482], ["O", 0.7551, 0.4666, 0.1389], ["Ca", 0.7821, 0.3993, 0.3367], ["Ca", 0.1747, 0.8743, 0.9363], ["Ca", 0.8772, 0.6059, 0.1088], ["O", 0.3513, 0.2186, 0.0002], ["O", 0.4147, 0.7635, 0.5851], ["O", 0.8212, 0.2626, 0.9463], ["Ca", 0.2925, 0.873, 0.6641], ["Ca", 0.5796, 0.8431, 0.666], ["O", 0.7987, 0.7005, 0.9466], ["Ca", 0.7597, 0.0587, 0.139], ["Ca", 0.6293, 0.3174, 0.5481], ["O", 0.4844, 0.2428, 0.4352], ["O", 0.3745, 0.4962, 0.5452], ["Ca", 0.5521, 0.8787, 0.1285], ["O", 0.5236, 0.3523, 0.1647], ["Al", 0.0452, 0.7941, 0.6543], ["Al", 0.4385, 0.111, 0.0681], ["O", 0.3872, 0.559, 0.2321], ["Ca", 0.6324, 0.0473, 0.8511], ["O", 0.1628, 0.0598, 0.2261], ["Ca", 0.8596, 0.8628, 0.8808], ["O", 0.2171, 0.8091, 0.3538], ["O", 0.676, 0.9486, 0.2623], ["O", 0.7515, 0.2213, 0.2241], ["Ca", 0.8759, 0.1535, 0.374], ["O", 0.2764, 0.7478, 0.0918], ["O", 0.9552, 0.3261, 0.3159], ["Ca", 0.1153, 0.7176, 0.198], ["O", 0.6124, 0.4702, 0.4008], ["O", 0.3889, 0.9823, 0.0045], ["O", 0.9412, 0.1263, 0.7947], ["O", 0.5691, 0.8625, 0.9143], ["Ca", 0.1196, 0.4065, 0.2951], ["O", 0.9448, 0.0037, 0.2689], ["O", 0.1724, 0.7232, 0.6515], ["Al", 0.0596, 0.0451, 0.7588], ["O", 0.9834, 0.124, 0.0605], ["O", 0.9932, 0.836, 0.5095], ["Ca", 0.3532, 0.3949, 0.0832], ["O", 0.6598, 0.6566, 0.685], ["O", 0.8005, 0.0185, 0.9586], ["O", 0.4847, 0.5606, 0.862], ["Ca", 0.7851, 0.1087, 0.6404], ["O", 0.3045, 0.2062, 0.6537], ["Ca", 0.2855, 0.9214, 0.182], ["Ca", 0.5667, 0.1901, 0.2754], ["O", 0.9743, 0.5142, 0.89]]}, "run_times": ["r²SCAN and HSE06 on the channel's crystal in our DFT code (8 atoms): 40 s on 16 vCPUs (AMD EPYC).", "melt and quench of the insulator on the channel with PET-MAD, 10 runs (230 atoms): 510 to 1,354 s each on 16 vCPUs (AMD EPYC, Intel Xeon).", "r²SCAN relaxation of the stack in our DFT code, 10 runs (230 atoms): 364 to 640 s each on 16 vCPUs (Intel Xeon).", "melt, quench and vibrations of the glass with PET-MAD, on its energy's gradient, 6 runs (105 atoms): 3,634 to 4,591 s each on 4 vCPUs (AMD EPYC).", "r²SCAN relaxation of the glass in our DFT code, 6 runs (105 atoms): 184 to 454 s each on 16 vCPUs (AMD EPYC, Intel Xeon).", "levels of the glass in our DFT code, once with HSE06 and twice with dielectric-dependent PBE0, 6 runs (105 atoms): 200 to 403 s each on 16 vCPUs (AMD EPYC, Intel Xeon)."]}